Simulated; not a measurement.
{"property": "capture of carriers at a defect's level", "host": "wurtzite AlN", "formula": "AlN", "space_group": "P6_3mc", "defect": "O on a site of N next to an interstitial H", "symbol": "O_N–H_i", "level": "(+1/0)", "series": ["Capture at the levels of O_N–H_i in wurtzite AlN", "Capture at the (+1/0) level of O_N in wurtzite AlN, alone and with a neighbouring defect", "Capture at the (+1/0) level of H_i in wurtzite AlN, alone and with a neighbouring defect"], "method": "Every value is calculated by DFT, and not measured, in our plane-wave PAW DFT code. Each is under its method's name: the screened hybrid HSE06; DD-r²SCAN, which is r²SCAN with a share of 1/ε∞ = 0.236 of unscreened exact exchange; the middle-range hybrid HISS; or plain r²SCAN, whose gap is too narrow. The cell has 160 sites, on r²SCAN's lattice, with one mean-value k-point and smooth cutoffs centred on 510 eV (HSE06 and HISS) and 540 eV (DD-r²SCAN and r²SCAN). Each charge's start came from a search of many sites, shapes and spins in r²SCAN and HSE06, on an earlier build. HSE06 relaxed those starts. To find two states that a downhill path joins, one charge's structure is then given the other charge and relaxed. Each method relaxed both states at those spins, and followed each along the line through the minima, with closed shells kept unpolarised. Lower electronic states were searched for at both minima's structures, and not at the other points. The points take a looser SCF tolerance than the default, which moved a test's energy by under 0.2 meV. Where the carrier leaves its orbital on the defect, the difference of the two curves is extended as a straight line. Levels have Kumagai and Oba's correction (Phys. Rev. B 89, 195205), and count from that method's own band edges. The ions beyond the cell are added, as a second vibration that a point charge displaces, to the relaxation energies, Huang–Rhys factors, light, barriers and cross-sections. Cross-sections follow Alkauskas, Yan and Van de Walle (Phys. Rev. B 90, 075202), on each method's anharmonic curves. All take HSE06's electron–phonon coupling with the bands within 26 meV of the edge, uncorrected for the cell's charge, and a point charge's Sommerfeld factor at HSE06's harmonic mean mass. That analysis is by our own code. There is no spin–orbit coupling, dispersion term, vibrational entropy or narrowing of the gap by vibrations.", "lab_check": {"result": "This kind missed most of the marks that were set before it was compared with measurements. Only its levels passed. The figures are HSE06's, mostly for Si, Ge and GaN, and no gate oxide or silicon nitride was checked.", "levels": "Passed in HSE06 and DD-r²SCAN, and missed in the other two. 55 of 57 were found, and missed by 0.13 eV on average (10% of the gap), and by up to 0.67. DD-r²SCAN's missed by 0.13, HISS's by 0.18 and r²SCAN's by 0.28. Differences within a host missed by 0.14 eV, which is 90% of their mean size, though those over 0.2 eV had the right sign in 93% of pairs. The only three in oxides (Ga₂O₃ and ZnO) were all about 0.4 eV too shallow (34 to 71% of their depth). HSE06's gaps of GaN and AlN are 8% too narrow, and the other hybrids' 5 to 16% too wide. Oxides' gaps may be further off.", "relaxation_energies": "Missed. 20 were too large by 0.17 eV on average (53% of the measured mean), as an offset and not a factor, and the other hybrids' were larger still. In GaN about 0.07 eV of that comes from how the measured ones are defined. Changes within a host were good to 28%, and those over 0.1 eV had the right sign in 96% of pairs. Ten phonon energies were 37% too low, largely as they leave out the ions beyond the cell.", "light": "Missed. All 16 energies were too low, by 0.45 eV on average (17%; DD-r²SCAN's missed by 12% and HISS's by 11%) and by up to 1.3 in ZnO, though changes over 0.2 eV within a host all had the right sign. Ten widths in GaN were within 11% on average, but their order was unreliable.", "cross_sections": "Missed badly. 30 of 44 got a value. The 16 that release under three times their relaxation energy were off by a median factor of 10, and by up to 10⁵. The other 14 were off by a median factor of about 6,000, and by up to 10¹⁰ or more, nearly all too low, as were all 7 at attractive centres.", "barriers": "Missed. The cross-sections' own had a value for only 11, which missed by 0.02 eV on average, or as much as their size. Of the 16 classical barriers on the curves, 8 were under 0.1 eV, and the rest were 0.12 to 2.3 eV. So a high barrier or a small cross-section here doesn't show that the real capture is slow."}, "known_error": "A random sample, of 69 levels of 25 defects, was repeated in HSE06 in a cell about twice as large, at one k-point. In gaps over 2 eV the levels moved by 0.3% of the gap on average, the relaxation energies by 1.5% of their mean and the barriers by 5% of theirs. In narrower gaps those were 1.3%, 7% and 27%, the last mostly in a few cases. Cross-sections typically moved under twofold, but at worst by over 10⁵ (in Ge). By the later, fuller set of those repeats, about one in nine distances between the minima, and one in seven Huang–Rhys factors, moved by 10% or more. Searching 26 crossings in all coordinates changed their barriers by about 20% of their mean, and lowered 5 by over 0.1 eV. In a small cell, VASP's HSE06 repeated 172 sums of the two relaxation energies to 0.3% of their mean in the wider gaps, and to 0.5% in the narrower. In one more it ended in another electronic state, and was 55% higher. A barrier that rests on an extended curve is rough. Searching 61 defects again, with three times the random moves, found a lower state at 7 of their 183 stable charges (4%).", "definitions": "Q is the mass-weighted distance along the straight line from the higher charge's minimum (x = 0) to the lower's (x = 1). A charge's relaxation energy is its energy at the other's structure above its own minimum. Its phonon energy is from the cell's curvature along Q about that minimum, and its Huang–Rhys factor counts the phonons in its relaxation. A barrier on the curves is the least classical energy at which the two states meet, with the carrier at its band's edge. Tunnelling or a crossing off the line can make a real activation energy far lower, and a repulsive centre's field adds to it. Marcus's is (released − λ)²/4λ, for the mean relaxation energy λ, where the two are within twofold. A capture is inverted if it releases more than the final charge's relaxation energy. Light's energies are vertical ones, between the level and that band's edge. They're given where they lie in the gap and both charges keep the carrier on the defect, and don't show that it glows. A width is at half height, for a Gaussian. It takes one vibration along the line for all those in the cell, and so is narrower than they would give wherever soft and stiff ones both take part. A cross-section is for direct capture by many phonons alone, into one final structure, and is the coefficient over √(3kT/m), with the density-of-states mass. It leaves out capture through excited or hydrogen-like states, other vibrations, Auger capture and light, so a real one can be far larger. The carrier is taken to be in its band, though many oxides trap holes by themselves. A host's atom between the sites, with an empty site beside it, has sometimes just swung aside by about 1 Å, with its bonds whole. A small v is a vacancy.", "notes_with_values_in_HSE06_unless_they_name_another_method": ["Some of these results are doubtful; see the notes after them."], "band_gap_eV": {"HSE06": 5.59, "DD-r²SCAN": 6.65, "HISS": 6.62, "r²SCAN": 4.91}, "level_above_valence_band_eV": {"HSE06": 1.48, "DD-r²SCAN": 1.95, "HISS": 1.86, "r²SCAN": 0.97}, "distance_between_the_minima_u½Å": {"HSE06": 1.52, "DD-r²SCAN": 1.56, "HISS": 1.58, "r²SCAN": 1.47}, "longest_move_of_an_atom_Å": {"HSE06": 0.32, "DD-r²SCAN": 0.33, "HISS": 0.34, "r²SCAN": 0.28}, "part_of_each_relaxation_energy_from_ions_beyond_the_cell_eV": 0.2, "states": [{"charge": 1, "net_spin_μB": 1, "structure_in_HSE06": "One O lies on a 4-fold site of N, with 4 Al at 1.93 to 1.97 Å and 1 H at 2.32 Å. One H lies between the sites, with 3 Al at 1.96 to 2.02 Å, 5 N at 2.08 to 2.34 Å and 1 O at 2.32 Å. Those two atoms are 2.32 Å apart.", "relaxation_energy_eV": {"HSE06": 1.21, "DD-r²SCAN": 1.31, "HISS": 1.4, "r²SCAN": 1.05}, "phonon_energy_meV": {"HSE06": 62, "DD-r²SCAN": 63, "HISS": 65, "r²SCAN": 59}, "Huang_Rhys_factor": {"HSE06": 18.0, "DD-r²SCAN": 19.0, "HISS": 20.0, "r²SCAN": 16.0}}, {"charge": 0, "net_spin_μB": 0, "structure_in_HSE06": "One O lies on a 4-fold site of N, with 4 Al at 1.86 to 2.02 Å and 1 H at 2.20 Å. One H lies between the sites, with 3 Al at 1.69 to 1.89 Å. Those two atoms are 2.20 Å apart.", "relaxation_energy_eV": {"HSE06": 1.58, "DD-r²SCAN": 1.7, "HISS": 1.78, "r²SCAN": 1.45}, "phonon_energy_meV": {"HSE06": 74, "DD-r²SCAN": 75, "HISS": 75, "r²SCAN": 72}, "Huang_Rhys_factor": {"HSE06": 20.0, "DD-r²SCAN": 22.0, "HISS": 23.0, "r²SCAN": 19.0}}], "electron_capture": {"reaction": "O_N–H_i(+1) + e⁻ → O_N–H_i(0)", "centre": "attractive", "energy_released_eV": {"HSE06": 4.11, "DD-r²SCAN": 4.69, "HISS": 4.76, "r²SCAN": 3.93}, "Marcus's_barrier_eV": {"HSE06": 1.32, "DD-r²SCAN": 1.7, "HISS": 1.58, "r²SCAN": 1.44}, "emitted_light_eV": {"HSE06": 2.54, "DD-r²SCAN": 3.0, "HISS": 2.98, "r²SCAN": 2.48}, "its_width_at_0_K_eV": {"HSE06": 0.82, "DD-r²SCAN": 0.86, "HISS": 0.88, "r²SCAN": 0.8}, "absorbed_light_that_frees_the_carrier_eV": {"HSE06": 5.33, "DD-r²SCAN": 6.0, "HISS": 6.17}, "doubts_on_the_cross_section": "An attractive centre often captures much faster through its hydrogen-like states.", "direct_multiphonon_cross_section_at_300_K_cm²": {"HSE06": 2.7e-21, "DD-r²SCAN": 2.2e-23, "HISS": 4.8e-23, "r²SCAN": 2.8e-21}, "its_range_among_the_hybrids_in_decades": 2.1, "in_HSE06": {"coupling_eV_per_u½Å": 0.053, "coupling_taken_at": "O_N–H_i(0)", "Sommerfeld_factor_at_300_K": 11.0, "coefficient_at_300_K_cm³_per_s": 5.7e-14, "cross_section_cm²": {"150 K": 1.3e-21, "450 K": 1.4e-20}, "its_activation_energy_near_300_K_eV": 0.07}}, "hole_capture": {"reaction": "O_N–H_i(0) + h⁺ → O_N–H_i(+1)", "centre": "neutral", "energy_released_eV": {"HSE06": 1.48, "DD-r²SCAN": 1.95, "HISS": 1.86, "r²SCAN": 0.97}, "barrier_on_the_curves_eV": {"HSE06": 0.02, "HISS": 0.06, "r²SCAN": 0.0}, "Marcus's_barrier_eV": {"HSE06": 0.0, "DD-r²SCAN": 0.03, "HISS": 0.01, "r²SCAN": 0.02}, "emitted_light_eV": {"HSE06": 0.27, "DD-r²SCAN": 0.65, "HISS": 0.45}, "absorbed_light_that_frees_the_carrier_eV": {"HSE06": 3.06, "DD-r²SCAN": 3.65, "HISS": 3.63, "r²SCAN": 2.42}, "direct_multiphonon_cross_section_at_300_K_cm²": {"HSE06": 1.9e-15, "DD-r²SCAN": 3.3e-16, "HISS": 1.1e-15, "r²SCAN": 2.6e-15}, "its_range_among_the_hybrids_in_decades": 0.8, "in_HSE06": {"coupling_eV_per_u½Å": 0.022, "coupling_taken_at": "O_N–H_i(+1)", "Sommerfeld_factor_at_300_K": 1.0, "coefficient_at_300_K_cm³_per_s": 1.7e-08, "cross_section_cm²": {"150 K": 2.6e-15, "450 K": 1.6e-15}, "its_activation_energy_near_300_K_eV": -0.01}}, "agreement_between_methods": {"the_level_lies": {"in the gap's lower half": "HSE06, DD-r²SCAN, HISS and r²SCAN"}, "the_lower_barrier_on_the_curves_is": {"the hole's": "HSE06, DD-r²SCAN, HISS and r²SCAN"}, "the_electron's_capture_is": {"inverted": "HSE06, DD-r²SCAN, HISS and r²SCAN"}, "the_hole's_capture_is": {"inverted": "HSE06, DD-r²SCAN and HISS", "not inverted": "r²SCAN"}, "range_of_λ_among_the_hybrids_as_percent_of_its_mean": 13}, "atoms_in_HSE06": {"orbital_that_takes_the_carrier": "By Löwdin's projections at x = 0.5 and one k-point, which can make like atoms differ, it has 39% on H1 (mostly s), 9% on N5 (mostly p), 8% on N4 (mostly p), 8% on N1 (mostly p) and 8% on N2 (mostly p), and 2% on the half of the atoms that is furthest from the defect.", "bonds_and_near_distances_that_change_most_Å_from_+1_to_0": ["Al4–H1 1.959 → 1.692", "Al3–H1 1.958 → 1.692", "Al5–H1 2.019 → 1.889", "N7–Al4 1.866 → 1.938", "N6–Al3 1.866 → 1.937", "Al1–O1 1.926 → 1.857"], "columns": "atom | place at x = 0, in Å from the defect's middle | move to x = 1, in Å | moments at x = 0 and 1, in μB | Bader charges likewise", "nearest_atoms": ["O1 | 0.78 0.45 -0.74 | 0.09 0.05 -0.08 | 0.03 0.00 | -1.78 -1.78", "H1 | -0.78 -0.45 0.74 | 0.07 0.04 -0.31 | 0.32 0.00 | -0.23 -0.85", "Al2 | 0.75 0.43 -2.68 | 0.01 0.01 -0.01 | 0.00 0.00 | 2.49 2.50", "Al3 | -0.87 1.33 -0.08 | 0.01 -0.12 0.04 | 0.06 0.00 | 2.49 2.49", "Al4 | 0.72 -1.42 -0.08 | -0.10 0.06 0.04 | 0.06 0.00 | 2.49 2.49", "Al5 | -2.37 -1.37 -0.10 | 0.09 0.05 0.02 | 0.04 0.00 | 2.49 2.49", "N1 | -0.80 1.33 1.81 | -0.01 0.03 0.05 | 0.09 0.00 | -2.42 -2.47", "N2 | 0.75 -1.36 1.81 | 0.02 -0.02 0.05 | 0.08 0.00 | -2.43 -2.47", "N3 | -2.37 -1.37 1.82 | 0.00 0.00 0.02 | 0.06 0.00 | -2.44 -2.47", "N4 | -2.38 0.43 -0.71 | -0.06 0.03 -0.04 | 0.06 0.00 | -2.45 -2.47", "N5 | -0.81 -2.28 -0.71 | -0.01 -0.07 -0.04 | 0.06 0.00 | -2.45 -2.47", "Al6 | 0.74 0.43 2.43 | -0.02 -0.01 -0.01 | 0.01 0.00 | 2.48 2.48", "N6 | -0.80 3.09 -0.68 | 0.00 -0.05 0.02 | 0.00 0.00 | -2.48 -2.47", "N7 | 2.28 -2.24 -0.68 | -0.04 0.03 0.02 | 0.00 0.00 | -2.48 -2.47"]}, "curves_in_HSE06": {"columns": "x | Q in u½Å | the cell's energy in eV above its own minimum, of O_N–H_i(+1) | of O_N–H_i(0). Brackets mark a point that the curve leaves out, as one charge's electrons are changing their state there or before it, and a dash one that wasn't obtained.", "points": ["-1.59 | -2.41 | 2.581 | (7.107)", "-1.16 | -1.75 | 1.392 | 5.423", "-0.75 | -1.14 | 0.598 | 3.848", "-0.37 | -0.56 | 0.142 | 2.464", "0.00 | 0.00 | 0.000 | 1.376", "0.25 | 0.38 | 0.066 | 0.793", "0.50 | 0.76 | 0.261 | 0.360", "0.75 | 1.14 | 0.580 | 0.092", "1.00 | 1.52 | 1.014 | 0.000", "1.31 | 1.99 | 1.690 | 0.146", "1.63 | 2.47 | (2.370) | 0.603", "1.96 | 2.97 | – | 1.398", "2.30 | 3.49 | – | 2.590"]}, "host_crystal": {"primitive_cell_Å": ["3.1071 0.0000 0.0000", "-1.5536 2.6908 0.0000", "0.0000 0.0000 4.9789"], "supercell_matrix": [[-4, 0, 0], [1, -2, 2], [2, 5, 0]], "nearest_image_Å": 12.4, "means_over_directions_in_r²SCAN": {"optical_permittivity": 4.24, "static_permittivity": 8.23, "mean_longitudinal_optical_phonon_meV": 113}, "masses_of_one_band_and_valley_in_HSE06": {"electron": {"density_of_states": 0.3, "harmonic_mean": 0.3}, "hole": {"density_of_states": 1.6, "harmonic_mean": 0.64}}}, "notes_on_the_results": {"notes_with_values_in_HSE06_unless_they_name_another_method": ["O_N–H_i(+1) is never the lowest charge (a negative U), by at least 0.95 eV: +2 and 0 are equal at 2.44 eV from the valence band's edge."]}, "run_times": ["HSE06 relaxation and search for lower electronic states in our DFT code, 3 runs (161 atoms): 17 to 29 s each on one H100.", "HSE06 in our DFT code: both charges' relaxations, the points of both curves, and the searches for lower electronic states (161 atoms): 108 s on one H100.", "HSE06 relaxation of the perfect supercell, and band edges in the primitive cell, in our DFT code (160 atoms): 10 s on one H200.", "HSE06 electron–phonon couplings with the band edges in our DFT code (161 atoms): 94 s on one H100.", "DD-r²SCAN in our DFT code: both charges' relaxations, the points of both curves, and the searches for lower electronic states (161 atoms): 147 s on one H100.", "DD-r²SCAN relaxation of the perfect supercell, and band edges in the primitive cell, in our DFT code (160 atoms): 15 s on one H200.", "HISS in our DFT code: both charges' relaxations, the points of both curves, and the searches for lower electronic states (161 atoms): 156 s on one H100.", "HISS relaxation of the perfect supercell, and band edges in the primitive cell, in our DFT code (160 atoms): 26 s on one H200.", "r²SCAN in our DFT code: both charges' relaxations, the points of both curves, and the searches for lower electronic states (161 atoms): 380 s on 32 vCPUs (AMD EPYC 9755).", "r²SCAN relaxation of the perfect supercell, and band edges in the primitive cell, in our DFT code (160 atoms): 20 s on one H200."]}